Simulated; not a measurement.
{"formula": "BaCa6O(PO4)4", "space_group": "R-3m", "property": "orbital make-up of the electronic states", "method": {"name": "r²SCAN, with Löwdin's projections of the states", "program": "our DFT code", "known_error": "In our tests on 61 crystals, our DFT code and VASP agreed within 0.05 eV on a centre and 1 point on a share nine times in ten, but another choice of orbitals often changes a share by 10 to 60% of itself, and typically moves a centre by 0.1 eV, or by 0.3 for an early metal's d and 0.7 for a metal's p."}, "notes": ["Our DFT code projects the states on free atoms' orbitals, made orthogonal by Löwdin's method, and our own script averages over energy, so counts and shares are approximate.", "A shell's centre is the mean energy of the middle 80% of its filled states, over all its element's atoms, and its marks are the means around their 10% and 90% points. Its count includes its share of the bonds, so a formally empty shell has one too.", "What a shell has below the lowest energy that is counted, as in the 2s bands of N, O and F, is left out, so its count can be short.", "Energies are from the valence-band top, and states are counted down to −12 eV, or −17 for Ba 5p. A shell may have gaps between its marks, so its centre is a mean and needn't be a level. Weight in a distant band can pull a mark far out, and the centre too.", "The shares of the highest filled and the lowest empty state are means over any states that are degenerate with them. Those within 0.3 eV can differ, since a flatter band nearby can outweigh that state.", "The empty d shells of Ba and Ca are projected on for the shares, and not for the counts.", "The d shells of Ba and Ca are wide enough to take in part of the neighbours' states, so their weight in the filled states can be too high.", "These states are calculated without spin–orbit coupling, which would split Ba 5p.", "The remaining notes are on the crystal's structure and ground state.", "A measured crystal that otherwise matches it is reported with a distortion to a lower symmetry, which the calculated one lacks.", "The gap in r²SCAN is typically 20 to 30% too narrow, by our tests."], "caution": "Some of these results are doubtful; see the notes after them.", "values": {"filled_shells": {"Ba 5p": {"electrons_per_atom": 5.9, "centre_eV": -11.01, "lower_mark_eV": -11.2, "upper_mark_eV": -10.0}, "P 3p": {"electrons_per_atom": 1.0, "centre_eV": -5.61, "lower_mark_eV": -6.2, "upper_mark_eV": -3.9}, "O 2p": {"electrons_per_atom": 5.2, "centre_eV": -3.18, "lower_mark_eV": -6.3, "upper_mark_eV": -0.9}}, "shares_within_0.3_eV_of_the_valence_band_top_percent": {"O 2p": 89, "Ca 3d": 7, "the rest": 4}, "shares_within_0.3_eV_of_the_conduction_band_bottom_percent": {"Ca 3d": 27, "Ba 5d": 6, "O 2p": 2, "the rest": 64}, "shares_of_the_highest_filled_state_percent": {"O 2p": 90, "Ca 3d": 7, "the rest": 3}, "shares_of_the_lowest_empty_state_percent": {"Ca 3d": 21, "Ba 5d": 5, "O 2p": 1, "the rest": 73}}, "structure": {"cell": {"a": 7.095, "c": 25.053}, "sites": [["Ba", "3a", 0, 0, 0], ["Ca", "18h", 0.1553, 0.8447, 0.4361], ["P", "6c", 0, 0, 0.1334], ["P", "6c", 0, 0, 0.317], ["O", "3b", 0, 0, 0.5], ["O", "6c", 0, 0, 0.1951], ["O", "6c", 0, 0, 0.3792], ["O", "18h", 0.1173, 0.8827, 0.7048], ["O", "18h", 0.1187, 0.8813, 0.1146]], "relaxed_in": "r²SCAN", "starting_structure": "a calculated one from the Open Quantum Materials Database"}, "ground_state": {"method": "r²SCAN", "program": "our DFT code", "energy_above_hull_meV_per_atom": 0, "magnetic_order": "none"}, "notes_on_the_results": {"notes": ["The highest energy at which Ba 5p holds most of the states is −10.88 eV, and the next band begins 2.30 eV above that.", "The rest of the states lies in shells that aren't named, such as most elements' outer s, or in no orbital, as between the atoms. At the conduction-band bottom it is so large that the named shells are a poor description. Most metals' empty p shells aren't projected on, so their neighbours' counts and shares take in part of that weight."]}, "run_times": {"this_property": ["Our DFT code, r²SCAN single point with density of states, 2 runs (28 atoms, 5×5×5 k-mesh, 10×10×10 k-mesh for the density of states): 40 to 49 s each on 16 vCPUs (AMD EPYC).", "Of these, the runs added for the analysis of the shells (methods run: r²SCAN) used 13 vCPU-minutes.", "Of these, the runs added for the analysis of the band edges (methods run: r²SCAN) used 11 vCPU-minutes.", "A calculation may also rest on runs that weren't added for it."]}}